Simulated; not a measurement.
{"formula": "CsSrNbSe4", "space_group": "P2_1/m", "property": "spin–orbit splittings at the band edges", "method": {"name": "r²SCAN with spin–orbit coupling", "program": "dft", "known_error": "In our tests on 11 semiconductors with no atom heavier than tellurium, r²SCAN's split-off energies were typically 5% under the measured ones (in Carrier and Wei, arXiv:cond-mat/0403409), while its gaps are usually too narrow, and its spin splittings have had only one test against measurement (Sakano et al., arXiv:1205.3005)."}, "notes": ["The bands, and so the gap, were made self-consistent with spin–orbit coupling, with no atom moved.", "The crystal has an inversion, which with time reversal keeps every level twofold, so no band's spins are split.", "Coordinates of k are in the reciprocal axes of the conventional cell.", "The remaining notes are on the crystal's structure and ground state.", "The gap in r²SCAN+rVV10 is typically 20 to 30% too narrow, by our tests."], "values": {"r²SCAN_gap_without_the_coupling_eV": 1.97, "r²SCAN_gap_with_the_coupling_eV": 1.95, "valence_top_at": "near k = (0.35, 0, 0.29)", "conduction_bottom_at": "Γ", "valence_spin_splitting_meV": 0, "valence_spin_splitting_coefficient_α_eV_Å": 0, "conduction_spin_splitting_meV": 0, "conduction_spin_splitting_coefficient_α_eV_Å": 0}, "structure": {"cell": {"a": 7.09, "b": 7.216, "c": 9.826, "beta": 108.8}, "sites": [["Cs", "2e", 0.2236, 0.25, 0.4326], ["Sr", "2e", 0.2712, 0.25, 0.9549], ["Nb", "2e", 0.7038, 0.25, 0.8196], ["Se", "2e", 0.9026, 0.25, 0.0672], ["Se", "2e", 0.9061, 0.25, 0.6656], ["Se", "4f", 0.4815, 0.5104, 0.7757]], "relaxed_in": "r²SCAN+rVV10", "starting_structure": "a calculated one from the Alexandria database"}, "ground_state": {"method": "r²SCAN+rVV10", "program": "dft", "energy_above_hull_meV_per_atom": 20, "magnetic_order": "none"}, "notes_on_the_results": {"notes": ["Without the coupling, neither edge is a threefold level that lies clear of the other bands, so no split-off energy is given."]}, "run_times": {"this_property": ["r²SCAN single point (14 atoms, 24 k-points): 20 s on 4 vCPUs (Intel Xeon).", "r²SCAN single point (14 atoms, 90 k-points): 11 s on 16 vCPUs (AMD EPYC).", "r²SCAN single point with band energies, 3 runs (14 atoms, 24 k-points): from 8 s (bands at 40 k-points) to 32 s (bands at 76 k-points) on 16 vCPUs (Intel Xeon), summing to 55 s.", "r²SCAN+SOC single point with band energies (14 atoms, 24 k-points, with a search for the band edges over many further k-points): 49 s on 16 vCPUs (Intel Xeon).", "Together these used 32 vCPU-minutes."]}}